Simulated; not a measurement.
{"formula": "LiSr4B3N6", "space_group": "Im-3m", "property": "surface energy and band edges", "of": {"face": "(1 1 0)", "terminations": ["LiSr2BN2, with 2 N at 1.68 Å beneath it as cut", "2 N, with Sr2B2 at 0.95 Å beneath it as cut"]}, "method": {"name": "r²SCAN on a slab", "program": "dft"}, "notes": ["The cut breaks 15.3 Sr–N (2.68 Å) and 5.1 Li–N (2.38 Å) bonds per nm², for the two new faces together.", "The slab's two sides differ, so its energy and stress are their means, and any pair of numbers is in the order of the terminations.", "The slab is bare and stoichiometric. A learned potential (PET-OMat) chose its cut.", "The remaining notes are on the crystal's structure and ground state.", "The gap in r²SCAN is typically 20 to 30% too narrow, by our tests."], "caution": "Some of these results are doubtful; see the notes after them.", "values": {"mean_surface_energy_J_per_m2": null, "ionisation_energy_eV": null, "electron_affinity_eV": null}, "structure": {"cell": {"a": 7.445}, "sites": [["Li", "2a", 0, 0, 0], ["Sr", "8c", 0.25, 0.25, 0.25], ["B", "6b", 0, 0.5, 0.5], ["N", "12e", 0.3198, 0, 0]], "relaxed_in": "r²SCAN", "starting_structure": "a measured one from the Crystallography Open Database", "slab": {"atoms": 42, "thickness_A": 15.8, "surface_cell": {"a": 6.45, "b": 6.45, "gamma": 109.5}}}, "ground_state": {"method": "r²SCAN", "program": "dft", "energy_above_hull_meV_per_atom": 0, "magnetic_order": "none"}, "notes_on_the_results": {"notes": ["As cut, the slab has an electric field inside, from a polar cut or from charge that passes between its sides, and it wasn't relaxed. Another termination of this face needn't have one. Such a field tilts a slab's levels, and makes its energy depend on its thickness. So its figures are unreliable, and none is given as a value."], "on_the_method": {"known_error": "None applies, since it gives no value."}}, "run_times": {"this_property": ["The learned potential PET-OMat, first guess at the structure, which DFT may not use (14 atoms): 16 s on 4 vCPUs (AMD EPYC).", "The learned potential PET-OMat, screening and relaxations of candidate slabs, 4 runs (at most 128 atoms): from 1.8 min (1 face) to 5.4 min (7 faces) on 16 vCPUs (AMD EPYC), summing to 13 min.", "r²SCAN relaxation in a fixed cell, 4 runs (cell with vacuum, 6 steps): from 17 s (42 atoms, 9 k-points) to 54 s (84 atoms, 6 k-points) on 16 vCPUs, summing to 2.2 min.", "r²SCAN single point, 9 runs: from 15 s (56 atoms, 4 k-points, cell with vacuum) to 7.2 min (126 atoms, 36 k-points, cell with vacuum) on 16 vCPUs (AMD EPYC), summing to 13 min.", "r²SCAN single point, 7 runs: from 9 s (14 atoms, 64 k-points) to 75 s (14 atoms, 1,053 k-points) on 4 vCPUs (AMD EPYC), summing to 3.0 min.", "r²SCAN single point with band energies, 2 runs (cell with vacuum): 38 s (70 atoms, 9 k-points, bands at 10 k-points) and 84 s (84 atoms, 8 k-points, bands at 14 k-points) on 16 vCPUs (AMD EPYC).", "r²SCAN single point with band energies, 2 runs (14 atoms, bands at 1 k-point): 7 s (4×4×4 k-mesh) and 8 s (32 k-points) on 4 vCPUs (AMD EPYC).", "HSE06 single point with band energies (14 atoms, 4×4×4 k-mesh, bands at 1 k-point): 18 s on 16 vCPUs (AMD EPYC).", "HSE06 single point, 2 runs (4 k-points, cell with vacuum): 31 s (42 atoms) and 62 s (56 atoms) on 16 vCPUs (AMD EPYC).", "Together these used 8.7 vCPU-hours.", "These runs were for 4 cuts of its faces together."]}}